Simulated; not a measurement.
{"formula": "Hf3SnO8", "space_group": "P2", "property": "quasiparticle band gap", "method": {"name": "G₀W₀ from r²SCAN, without phonons or spin–orbit coupling, but for the values that name the coupling", "program": "dft", "known_error": "In our tests on 47 oxides of early transition metals, G₀W₀ from r²SCAN was nearly always too wide: by 0.3 eV on average against ten band gaps, and by 1.2 against 37 edges of absorption. With Ti, V or Cr that is probably partly because our basis is incomplete."}, "notes": ["For the gap with spin–orbit coupling, each band edge is moved as the coupling moves it in r²SCAN.", "Excitons absorb light below this gap: by some tens of meV in a covalent semiconductor, by up to several tenths of an eV in an oxide, and by 1 to 4 eV where molecular ions or separate groups, such as NO₂⁻ or VO₄³⁻, hold them.", "The DFT code gives the quasiparticle levels, and our own scripts extrapolate them in plane waves and k-points and interpolate them onto a denser mesh of k-points.", "Coordinates of k are in the reciprocal axes of the conventional cell."], "structure": {"cell": {"a": 4.882, "b": 5.728, "c": 5.217, "beta": 90.51}, "sites": [["Hf", "1a", 0, 0, 0], ["Hf", "1b", 0, 0.6424, 0.5], ["Hf", "1c", 0.5, 0.4998, 0], ["Sn", "1d", 0.5, 0.1474, 0.5], ["O", "2e", 0.2208, 0.7115, 0.83], ["O", "2e", 0.231, 0.9239, 0.329], ["O", "2e", 0.2729, 0.4225, 0.3251], ["O", "2e", 0.2752, 0.2105, 0.8249]], "relaxed_in": "r²SCAN", "starting_structure": "a calculated one from the Materials Project"}, "values": {"band_gap_eV": 6.05, "gap_type": "indirect", "valence_top_at": "Γ", "conduction_bottom_at": "zone-boundary point k = (0, 0, 0.5)", "least_direct_gap_eV": 6.19, "least_direct_gap_at": "zone-boundary point k = (0, 0, 0.5)", "numerical_error_eV": 0.08, "quasiparticle_weight_at_valence_top": 0.77, "quasiparticle_weight_at_conduction_bottom": 0.83, "gap_between_the_same_states_in_r²SCAN_eV": 4.41, "gap_between_the_same_states_with_bare_exchange_eV": 14.5, "band_gap_with_spin_orbit_eV": 6.05, "least_direct_gap_with_spin_orbit_eV": 6.18}, "ground_state": {"method": "r²SCAN", "program": "dft", "energy_above_hull_meV_per_atom": 34, "band_gap_eV": 4.41, "band_gap_with_spin_orbit_eV": 4.41, "magnetic_order": "none"}, "notes_on_the_results": {"notes": ["On 32 k-points, with the screening and the empty bands cut off at 100 eV, G₀W₀'s gap is an unconverged 5.72 eV. Extrapolating the mesh, from 16 and 32 points, changes that by −0.01 eV. Extrapolating the basis, by runs with harder PAW files and cutoffs of up to 260 eV on a coarser mesh, and by a remainder that is fitted to higher cutoffs in small cells, changes it by +0.33 eV. The numerical error is about ±0.08 eV, mostly from the basis.", "Spin–orbit coupling changes r²SCAN's gap by under 0.02 eV."]}, "run_times": {"this_property": ["G₀W₀@r²SCAN quasiparticle energies with their ground state, 5 runs (12 atoms): from 10 s (4 k-points, 401 bands, 100 eV screening cutoff) to 2.2 min (32 k-points, 401 bands, 100 eV screening cutoff) on 4 vCPUs (Intel Xeon), summing to 3.9 min.", "G₀W₀@r²SCAN quasiparticle energies with their ground state (12 atoms, 4 k-points, 1,463 bands, 260 eV screening cutoff): 29 s on 16 vCPUs (Intel Xeon).", "r²SCAN single point with band energies, 2 runs (12 atoms, 72 k-points): 8 s (bands at 1 k-point) and 23 s (bands at 10 k-points) on 4 vCPUs.", "r²SCAN+SOC single point with band energies (12 atoms, 72 k-points, with a search for the band edges over many further k-points): 42 s on 4 vCPUs (AMD EPYC 9R45).", "Together these used 28 vCPU-minutes."]}}